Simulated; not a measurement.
{"formula": "Ca3MgBr6Cl2", "space_group": "C2/m", "property": "Bader charges", "method": {"name": "r²SCAN+rVV10, with Bader's analysis of the density", "program": "our DFT code", "known_error": "In our tests on over 100 crystals, our DFT code's and VASP's mean charges of an element differed by 0.01 e in the median, and by about 0.3 e at most, in perchlorates, where our DFT code's match a calculation with all the electrons."}, "notes": ["A Bader charge is not an oxidation state: in a salt it's usually smaller, and in an alloy it also counts how the atoms share the space.", "Our own script averages the atoms' charges, and gives any maximum of the density on a bond between two like atoms of a non-metal or metalloid to those atoms.", "The remaining notes are on the crystal's structure and ground state.", "The gap of a halide in r²SCAN+rVV10 is typically 25 to 35% too narrow, by our tests."], "structure": {"cell": {"a": 13.918, "b": 8.107, "c": 6.24, "beta": 93.31}, "sites": [["Ca", "2a", 0, 0, 0], ["Ca", "4f", 0.25, 0.25, 0.5], ["Mg", "2d", 0, 0.5, 0.5], ["Br", "4i", 0.3496, 0, 0.7446], ["Br", "8j", 0.0833, 0.2612, 0.7497], ["Cl", "4i", 0.1679, 0, 0.2554]], "relaxed_in": "r²SCAN+rVV10", "starting_structure": "a calculated one from the Alexandria database"}, "values": {"mean_charges_e": {"Ca": 1.58, "Mg": 1.72, "Br": -0.81, "Cl": -0.82}, "mean_basin_volumes_Å3": {"Ca": 13.5, "Mg": 6.0, "Br": 39.0, "Cl": 34.7}}, "ground_state": {"method": "r²SCAN+rVV10", "program": "our DFT code", "energy_above_hull_meV_per_atom": 27, "magnetic_order": "none"}, "run_times": {"this_property": ["Our DFT code, r²SCAN+rVV10 single point with Bader charges (12 atoms, 120 k-points): 13 s on 16 vCPUs (Intel Xeon)."]}}